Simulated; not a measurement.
{"formula": "Mg3Pd2Ga7", "space_group": "C2/c", "property": "relaxed structure and formation energy", "method": {"name": "r²SCAN", "program": "dft", "known_error": "On alloys and other crystals with few anions or none in our tests, it missed measured formation enthalpies by 0.05 eV per atom and volumes by 1.5% on average. Its competing phases and elements may have used any of our builds. Put on one zero, their energies agreed within 0.13 meV per atom in nine of ten, but about one magnetic run in fifty ended in another state."}, "notes": ["A learned potential took the relaxation's first steps, and DFT finished it. No distortion of lower symmetry was looked for, except any that an order of spins or orbitals brings, so the crystal may be unstable against one.", "In our tests the cohesive energies of 22 transition metals missed by 0.4 eV per atom on average, and a compound carries its elements' errors in proportion.", "The states at the Fermi level are averaged over about 0.1 eV.", "A label such as Mg1 counts that element's sites, in the structure's order.", "The formation energy is relative to hcp Mg, fcc Pd (ferromagnetic in r²SCAN, unlike the real metal; the moments lower that metal by about 10 meV per Pd atom) and α-Ga.", "Our list of phases has no other structure of this formula, so none was compared."], "values": {"formation_energy_eV_per_atom": -0.358, "energy_above_hull_meV_per_atom": 3, "cohesive_energy_eV_per_atom": 3.12, "band_gap_eV": 0.0, "states_at_fermi_level_per_eV_per_atom": 0.26, "unenhanced_sommerfeld_coefficient_mJ_per_K2_per_mol_of_atoms": 0.61, "density_g_per_cm3": 6.08, "volume_Å3_per_atom": 17.62, "magnetic_order": "none", "dimensions_of_bonding": 3, "is_polar": false, "nearest_neighbours_Å": {"Pd–Ga": 2.52, "Mg–Pd": 2.71}, "neighbours": {"Mg1": "2 Pd at 2.71 Å, 9 Ga at 2.88 to 3.27 Å and 4 Mg (2 at 3.47 and 2 at 3.51 Å)", "Mg2": "2 Pd at 2.72 and 2.75 Å, 9 Ga at 2.93 to 3.33 Å and 3 Mg (2 at 3.47 and 1 at 3.51 Å)", "Pd": "6 Ga at 2.52 to 2.76 Å, 3 Mg (1 at 2.71, 1 at 2.72 and 1 at 2.75 Å) and 1 Pd at 2.88 Å", "Ga1": "2 Pd at 2.55 Å, 6 Ga (2 at 2.72, 2 at 2.85 and 2 at 3.00 Å) and 3 Mg (1 at 3.23 and 2 at 3.33 Å)", "Ga2": "2 Pd at 2.59 and 2.60 Å, 6 Ga at 2.64 to 3.25 Å and 4 Mg at 2.97 to 3.27 Å", "Ga3": "2 Pd at 2.57 and 2.76 Å, 5 Ga (3 at 2.63 to 2.72 and 2 at 3.07 to 3.16 Å) and 4 Mg at 2.88 to 3.22 Å", "Ga4": "1 Pd at 2.52 Å, 5 Ga (4 at 2.54 to 2.85 and 1 at 3.25 Å) and 4 Mg at 2.93 to 2.99 Å"}, "lowest_mixture_of_other_formulas": [{"formula": "MgPdGa2", "space_group": "Cmcm", "share_of_atoms": 0.667, "formation_energy_eV_per_atom": -0.482, "structure_is_from": "OQMD"}, {"formula": "Mg2Ga5", "space_group": "I4/mmm", "share_of_atoms": 0.292, "formation_energy_eV_per_atom": -0.137, "structure_is_from": "the Materials Project"}, {"formula": "Ga", "share_of_atoms": 0.042}], "energy_above_that_mixture_meV_per_atom": 3}, "structure": {"cell": {"a": 9.253, "b": 9.63, "c": 9.514, "beta": 94.04}, "sites": [["Mg", "4e", 0, 0.1299, 0.25], ["Mg", "8f", 0.1834, 0.4418, 0.3031], ["Pd", "8f", 0.2491, 0.2831, 0.8522], ["Ga", "4e", 0, 0.794, 0.25], ["Ga", "8f", 0.0542, 0.3697, 0.0162], ["Ga", "8f", 0.1237, 0.0528, 0.9662], ["Ga", "8f", 0.2139, 0.3361, 0.5926]], "relaxed_in": "r²SCAN", "before_relaxation": {"source": "a guess, made by putting other elements into another crystal's structure, and relaxing or resizing it with learned potentials", "space_group": "C2/c", "cell": {"a": 9.21, "b": 9.6, "c": 9.535, "beta": 93.75}, "sites": [["Mg", "4e", 0, 0.1349, 0.25], ["Mg", "8f", 0.1852, 0.442, 0.3028], ["Pd", "8f", 0.2455, 0.2841, 0.8528], ["Ga", "4e", 0, 0.7952, 0.25], ["Ga", "8f", 0.0549, 0.3697, 0.0212], ["Ga", "8f", 0.1239, 0.0547, 0.9658], ["Ga", "8f", 0.2131, 0.3371, 0.592]]}}, "notes_on_the_results": {"notes": ["The hull is built from a list of measured and predicted phases of these elements, in the same method. Most of those were relaxed by a learned potential and then loosely by DFT, which in a few left the potential's cell as it was. Where a further search of such a phase's structure and magnetic order ended lower and lowers the hull, that result counts.", "The relaxed crystal is itself among the listed phases, one built by analogy with a form of Mg₃Co₂Ga₇.", "No moments survive from a start with parallel spins."]}, "run_times": {"relaxation_and_ground_state": ["The learned potential PET-MAD, first guess at the structure, which DFT may not use (24 atoms): 15 s on 4 vCPUs (AMD EPYC).", "r²SCAN single point, 4 runs (24 atoms): from 7 s (96 k-points, light settings) to 30 s (216 k-points) on 16 vCPUs, summing to 75 s.", "r²SCAN relaxation, 2 runs (24 atoms, 5 steps): 27 s (96 k-points) and 29 s (216 k-points) on 16 vCPUs (AMD EPYC).", "r²SCAN single point with band energies (24 atoms, 108 k-points, bands at 172 k-points): 48 s on 16 vCPUs (Intel Xeon).", "Together these used 49 vCPU-minutes."]}}